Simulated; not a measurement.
{"formula": "FeRh2Pt6", "space_group": "P4_2/mnm", "property": "relaxed structure and formation energy", "method": {"name": "r²SCAN", "program": "dft", "known_error": "On magnetic metals in our tests, it missed measured formation enthalpies by 0.08 eV per atom and volumes by 2% on average. Its competing phases and elements may have used any of our builds. Put on one zero, their energies agreed within 0.13 meV per atom in nine of ten, but about one magnetic run in fifty ended in another state."}, "notes": ["A learned potential took the relaxation's first steps, and DFT finished it. No distortion of lower symmetry was looked for, except any that an order of spins or orbitals brings, so the crystal may be unstable against one.", "The values with spin–orbit coupling rest on a further run, with no atom moved and the spins started along c. All the others leave it out.", "The hull is built from a list of measured and predicted phases of these elements, in the same method. Most of those were relaxed by a learned potential and then loosely by DFT, which in a few left the potential's cell as it was.", "In our tests the cohesive energies of 22 transition metals missed by 0.4 eV per atom on average, and a compound carries its elements' errors in proportion.", "The states at the Fermi level are averaged over about 0.1 eV.", "A label such as Pt1 counts that element's sites, in the structure's order.", "The formation energy is relative to ferromagnetic bcc Fe, fcc Rh and fcc Pt.", "Our list of phases has no other structure of this formula, so none was compared.", "r²SCAN puts the magnetic metals Cr, Fe and Co too low in energy beside many of their compounds, so one that has been made can seem unstable, most of all where that element is among its competing phases. In our tests, the formation energies of CoSb, Co₂P, Zr₂Co, HfCo₂, FeGe, FeSi and Cr₃Si lay about 0.1 to 0.2 eV per atom above measured ones, but those of Pt's alloys with Cr or Fe (CrPt₃, FePt, FePt₃ and Fe₃Pt) lay about as far below.", "r²SCAN can give a metal moments that are too large, or that the real one lacks, and can choose the wrong order."], "values": {"formation_energy_eV_per_atom": -0.158, "energy_above_hull_meV_per_atom": 2, "cohesive_energy_eV_per_atom": 5.67, "band_gap_eV": 0.0, "states_at_fermi_level_per_eV_per_atom": 0.83, "unenhanced_sommerfeld_coefficient_mJ_per_K2_per_mol_of_atoms": 1.95, "density_g_per_cm3": 18.01, "volume_Å3_per_atom": 14.67, "magnetic_order": "ferromagnetic", "kind_of_order_is_decided_in_this_method": true, "net_moment_μB_per_formula_unit": 5.84, "formation_energy_with_spin_orbit_eV_per_atom": -0.149, "band_gap_with_spin_orbit_eV": 0.0, "states_at_fermi_level_with_spin_orbit_per_eV_per_atom": 0.85, "dimensions_of_bonding": 3, "is_polar": false, "nearest_neighbours_Å": {"Rh–Pt": 2.67, "Fe–Pt": 2.7}, "neighbours": {"Fe": "8 Pt (4 at 2.70 and 4 at 2.71 Å) and 4 Rh at 2.71 Å [cuboctahedron]", "Rh": "10 Pt at 2.67 to 2.83 Å and 2 Fe at 2.71 Å [cuboctahedron]", "Pt1": "4 Rh (2 at 2.67 and 2 at 2.83 Å), 2 Fe at 2.70 Å and 6 Pt (4 at 2.71 and 2 at 2.81 Å) [cuboctahedron]", "Pt2": "1 Fe at 2.71 Å, 8 Pt at 2.71 to 2.86 Å and 3 Rh (2 at 2.72 and 1 at 2.78 Å) [cuboctahedron]"}, "shortest_distances_of_other_pairs_Å": {"Rh–Rh": 3.8, "Fe–Fe": 3.86}, "lowest_mixture_of_other_formulas": [{"formula": "FePt5", "space_group": "Cmmm", "share_of_atoms": 0.593, "formation_energy_eV_per_atom": -0.225, "structure_is_from": "OQMD"}, {"formula": "Rh3Pt", "space_group": "I4/mmm", "share_of_atoms": 0.296, "formation_energy_eV_per_atom": -0.023, "structure_is_from": "the Materials Project"}, {"formula": "FePt8", "space_group": "I4/mmm", "share_of_atoms": 0.111, "formation_energy_eV_per_atom": -0.168, "structure_is_from": "Alexandria"}], "energy_above_that_mixture_meV_per_atom": 2}, "structure": {"cell": {"a": 8.269, "c": 3.862}, "sites": [["Fe", "2a", 0, 0, 0], ["Rh", "4f", 0.3377, 0.3377, 0], ["Pt", "4g", 0.3389, 0.6611, 0], ["Pt", "8i", 0.0011, 0.3273, 0]], "relaxed_in": "r²SCAN", "before_relaxation": {"source": "a calculated one from the Alexandria database", "space_group": "P4_2/mnm", "cell": {"a": 8.304, "c": 3.918}, "sites": [["Fe", "2a", 0, 0, 0], ["Rh", "4f", 0.3372, 0.3372, 0], ["Pt", "4g", 0.3387, 0.6613, 0], ["Pt", "8i", 0.0007, 0.327, 0]]}}, "run_times": {"relaxation_and_ground_state": ["The learned potential PET-OMat, first guess at the structure, which DFT may not use (18 atoms): 8 s on 4 vCPUs (AMD EPYC).", "r²SCAN single point, 5 runs (18 atoms): from 18 s (32 k-points, spin-polarised) to 36 s (126 k-points, spin-polarised, light settings) on 4 vCPUs (AMD EPYC), summing to 2.4 min.", "r²SCAN single point, 9 runs (spin-polarised): from 11 s (18 atoms, 126 k-points, light settings) to 2.6 min (72 atoms, 112 k-points) on 16 vCPUs, summing to 7.2 min.", "r²SCAN relaxation, 5 runs (spin-polarised): from 20 s (18 atoms, 160 k-points, 5 steps) to 3.4 min (72 atoms, 112 k-points, 4 steps) on 16 vCPUs (AMD EPYC), summing to 6.3 min.", "r²SCAN single point with band energies (18 atoms, 448 k-points, bands at 109 k-points, spin-polarised): 46 s on 16 vCPUs (AMD EPYC).", "r²SCAN single point with density of states (18 atoms, 64 k-points, 512-point k-mesh for the density of states, spin-polarised): 24 s on 16 vCPUs (AMD EPYC).", "r²SCAN+SOC single point with density of states (18 atoms, 64 k-points, 512-point k-mesh for the density of states): 69 s on 16 vCPUs (AMD EPYC).", "Together these used 4.4 vCPU-hours."]}}